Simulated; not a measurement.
{"formula": "Y2RhPd3Ge4", "space_group": "P-4m2", "property": "optical response and colour of a metal", "method": {"name": "r²SCAN", "program": "dft", "known_error": "In our tests on 21 metals, its reflectance near 633 nm missed the measured one by 4 percentage points in the median, but by 19 to 28 in copper, TiN and AuAl₂, and in an earlier test by 38 in VN."}, "notes": ["The spectrum is that of independent particles, without local fields or spin–orbit coupling. The free electrons' damping isn't calculated, but taken as 0.1 eV. The transitions between bands are smeared by 0.1 eV, and their lifetimes, which would smooth peaks and dips, are left out.", "A reflectance is a flat surface's at normal incidence, and the colour is that of its mirror reflection in daylight. They and ε are means over polarisations. The film is free-standing and has that mean ε, and the sunlight is AM1.5G. The sphere is far smaller than the wavelength, and a value for a range is a mean over photon energy.", "The lowest plasmon is taken as the first energy at which ε₁ rises through zero with an ε₂ under 2, or under 5 if that zero is sharp. The strongest peak of energy loss can lie far higher. Over 8 eV ε₁ often grazes zero, so the plasmon can be many eV wide, and another zero could have counted. Its energy hasn't been tested against measurement."], "values": {"unscreened_plasma_energy_of_free_electrons_eV": 4.52, "least_unscreened_plasma_energy_over_polarisations_eV": 4.11, "polarisation_of_plasmon_and_onset": "across c", "lowest_plasmon_eV": 15.31, "interband_onset_eV": null, "reflectance_percent": {"450 nm": 47, "550 nm": 51, "633 nm": 57, "650 nm": 58}, "permittivity_at_633_nm": {"ε1": -5.3, "ε2": 14}, "interband_ε2": {"0.5 eV": 45, "0.75 eV": 28, "1 eV": 28, "1.25 eV": 24, "1.5 eV": 25, "2 eV": 14, "3 eV": 9.4, "5 eV": 7.8}, "plasmonic_quality_−ε1/ε2_at_633_nm": 0.38, "colour_CIELAB": {"L*": 77, "a*": 4, "b*": 6, "C*": 7}, "sunlight_absorbed_by_an_opaque_piece_percent": 41, "daylight_through_a_10_nm_film_percent": 34, "width_of_hyperbolic_range_eV": 0.0, "absorption_of_a_small_sphere_in_water_um2_per_um3": {"400 to 700 nm": 21, "700 to 1350 nm": 5.7}, "mean_interband_ε2_from_800_to_2500_nm": 28}, "structure": {"cell": {"a": 4.113, "c": 10.651}, "sites": [["Y", "2g", 0, 0.5, 0.2459], ["Rh", "1a", 0, 0, 0], ["Pd", "1b", 0.5, 0.5, 0], ["Pd", "2g", 0, 0.5, 0.6394], ["Ge", "1c", 0.5, 0.5, 0.5], ["Ge", "1d", 0, 0, 0.5], ["Ge", "2g", 0, 0.5, 0.8674]], "relaxed_in": "r²SCAN", "starting_structure": "a calculated one from the Alexandria database"}, "ground_state": {"method": "r²SCAN", "program": "dft", "energy_above_hull_meV_per_atom": 46, "magnetic_order": "none"}, "notes_on_the_results": {"notes": ["The free electrons' plasma energy is 4.52 eV (4.7 across c and 4.1 along c). The plasmon is given for light polarised across c, where the crystal conducts best. That polarisation's ε₁ first rises through zero at 3.49 eV, but with an ε₂ of 8.0 that is too damped to count as a plasmon. The lowest zero that is sharp, or has little loss, is the plasmon at 15.31 eV.", "For light polarised across c, the ε₂ of the transitions between bands is already over 1 at 0.3 eV, the lowest energy that is looked at, so no onset is given. A clear window, in which it stays under 1 just above the plasmon, is looked for only where the plasmon lies under 5 eV.", "At 633 nm, by axis, ε is −7.6 + 14i across c and −0.84 + 14i along c. Depending on the polarisation, it reflects 61% across c and 49% along c, a contrast of 13 points by the unrounded values.", "The absorption of a small sphere of it in water has no strong, clear peak between 0.5 and 5 eV, but rises to 54 μm² per μm³ by 5 eV. The sphere's plasmon needs ε₁ near −3.5 and a small ε₂.", "From 4.89 eV to 6.28 eV, ε₁ is negative for one polarisation and positive for another, and that is the widest of several such stretches. But to count as hyperbolic it has to be larger in size than ε₂ in both, and no such range is 0.05 eV wide. Within that stretch it comes nearest at 5.24 eV, where ε is 1.5 + 6.7i across c and −2.5 + 9.1i along c."]}, "run_times": {"this_property": ["r²SCAN single point with independent-particle optics (10 atoms, 324 k-points, 162-point k-mesh for the optics, 160 bands, k·p interpolation between the k-points): 2.1 min on 4 vCPUs (AMD EPYC)."]}}